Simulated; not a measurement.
{"film": "amorphous In–Zn oxide (In:Zn = 5:1)", "defect": "an oxygen vacancy", "method": "Plane-wave PAW DFT in VASP 6.6.1, with the potentials In_d, Ga_d_GW, Zn, O and H, at 450 eV, in a periodic amorphous cell of about 72 metal atoms, made self-consistent at the one k-point (¼, ¼, ¼). Each run begins with a rough one in PBEsol, which in a charged cell gives a BRMIX warning, as it starts from neutral atoms. Every run is a single point at a structure that r²SCAN relaxed in our DFT code, in a cell that a learned potential had quenched. A defect's structure is a minimum from a search about one site. It needn't be the lowest there, nor its charge the stable one. The cell has one defect for about 100 O, and a uniform background cancels any charge. Its O are matched to the perfect film's by the least movement, which also names any vacant site, and a distance from the defect is from the nearest of that site and its H. r²SCAN and LAK are meta-GGAs, and HSE06 is a screened hybrid. A shift is a core electron's binding energy, as XPS sees it, less its element's mean in the perfect cell. An initial-state shift has no hole, and is that of the depth of r²SCAN's 1s level, for the metals too. A shift with the hole comes from the cost in total energy of taking an electron from one atom's O 1s, In 3d, Ga 2p or Zn 2p shell and out of the cell, while the valence electrons relax, without spin, and the atoms and the other core electrons are held. That cost less the 1s level's depth is set against its mean over eight O, or two atoms of that metal, drawn at random from the perfect cell, and the difference is added to the initial-state shift. A defect's cell is aligned with the perfect one on the levels of the half of the atoms that lie furthest from the defect. The atoms described are any hydroxyl's O, the nearest metal to any H on metal and, where electrons are trapped, the nearby metal or pair of metals whose spheres gain most s electrons in r²SCAN. Beside an H, those must also match the metals that hold the electrons in our DFT code. If that leaves no O or no metal, the most changed one is added, which is that within 4 Å whose 1s level the defect moves most, up or down. In, Ga and Zn count as bonded to O within 2.65, 2.35 and 2.5 Å, and to H within 2.45, 2.2 and 2.25, and H to O within 1.3.", "film's_making": "The film is modelled by 7 cubic, periodic and stoichiometric cells of 174 atoms, with no surface and no hydrogen of their own. A learned potential cooled each from a melt, at 30 K/ps from 1,900 to 700 K, at no pressure. Most compositions were cooled more slowly, but those like this one then tend to crystallise. 1 more of this film's cells was dropped for beginning to crystallise. r²SCAN relaxed the cells to zero pressure, though a cube keeps a shear stress of about 1 GPa, and aged them: it put a vacancy (neutral, and +2) or a proton at each O, or a hydride beside each metal atom, relaxed, undid that and relaxed again, and kept any form that was over 0.04 eV lower with no O–O or metal–metal bond. A wider search can still find lower ones. A sputtered or ALD film isn't made so, and its structure may differ.", "known_errors": "An initial-state shift can have the wrong sign beside a defect: in our first 450 or so defects, r²SCAN's hole added 0.4 to 1.0 eV at a hydroxyl, and took 0.3 to 1.0 eV from a metal with trapped electrons, 0.2 ± 0.1 from a hydride's metal and 0.1 ± 0.2 from an O beside a vacancy. Beside a charged defect that was alone, with no free carriers, the shifts would be roughly 0.2 eV higher for each positive charge and lower for each negative one, which can be 100% of them, and that isn't added. The few drawn atoms leave the zero of the shifts with a hole unsure by about 0.04 eV, or 8% of a shift of 0.5 eV. In five defects' cells, a cutoff of 600 eV or four k-points moved r²SCAN's shifts by at most 0.01 eV, or 2% of their mean size. Between gases, such shifts were within about 5% of those of PySCF with all electrons, though each metal had only two or three gases. No larger cell was tried, and no second code has repeated a film.", "lab_check": "Against hydroxyls' measured O 1s shifts in eight crystalline hydroxides and oxyhydroxides, r²SCAN's were 14% (0.16 eV) off on average, mostly too small, which passes our bar of 25%. LAK's and HSE06's were 12% off. In amorphous InGaZnO₄, ZnGa₂O₄ and ZnAl₂O₄, seven separations of O 1s from a metal's line, less the same in that metal's own oxide, were 92% (0.23 eV) off in r²SCAN, which misses that bar, though the sources themselves scatter by 0.1 to 0.3 eV. The shifts of metal–metal bonds in GaSe and InSe had the right sign and were 33% too small, but are too few for a test. No shift at a vacancy or a hydride was checked.", "series": "XPS shifts: oxygen vacancies in amorphous In–Zn oxide (In:Zn = 5:1)", "cell": {"name": "cell 6, site 133", "atoms_with_no_defect": "In60 Zn12 O102", "side_Å": 13.24, "film's_density_g/cm³": 6.63}, "charge": "0", "metals_about_the_vacant_site_in_the_perfect_film": "In3Zn", "atoms_within_4_Å_of_the_defect_or_described_below,_by_their_numbers_in_this_cell,_xyz_in_Å": "the vacant site: 0.00 0.00 0.00; In 40: 1.29 -1.32 0.92; Zn 63: 0.07 1.42 1.54; In 31: -1.77 -1.06 0.48; In 16: 1.01 1.15 -1.85; O 73: 0.43 2.45 -0.21; O 167: -1.73 0.55 1.96; O 118: 2.68 -0.34 -0.33; O 133: 1.46 0.10 2.41; O 75: -1.47 -2.11 -1.38; O 124: 1.29 -0.71 -2.78; O 96: -1.08 0.80 -2.85; O 170: -1.49 -2.33 2.13; O 164: 0.84 -3.43 0.54; In 30: -0.98 -1.22 -3.44; Zn 67: -1.45 -0.90 3.45; In 49: -0.04 -3.60 -1.46; In 46: 3.07 -1.61 -1.92", "about_this_form": ["In r²SCAN this form's highest filled level lies over the conduction edge or within 0.3 eV of it, so in a larger cell the band may take its electrons."], "atoms": [{"line": "O 1s of atom 73", "is": "the most changed O within 4 Å", "neighbours_(and_how_many_O_each_metal_has)": "Zn at 2.06 Å (4 O), In at 2.17 Å (5 O), In at 2.22 Å (6 O), In at 2.33 Å (5 O)", "from_the_defect_Å": 2.49, "in_the_perfect_film": "Zn at 2.11 Å (5 O), In at 2.14 Å (6 O), In at 2.16 Å (5 O), In at 2.23 Å (6 O)", "moved_from_there_Å": 0.26, "initial-state_shift_in_r²SCAN_eV": 0.65, "of_which_the_change_from_the_perfect_film_eV": 0.5, "shift_with_the_hole_eV": {"r²SCAN": 0.35, "LAK": 0.33, "HSE06": 0.33}}, {"line": "In 3d of atom 40", "is": "a metal with a share of the trapped electrons", "neighbours": "O at 2.06, 2.11, 2.20 and 2.21 Å; nearest metal Zn at 3.06 Å", "from_the_defect_Å": 2.06, "in_the_perfect_film": "O at 2.03, 2.14, 2.16, 2.18, 2.23 and 2.52 Å; nearest metal Zn at 3.11 Å", "moved_from_there_Å": 0.15, "s_electrons_gained_in_r²SCAN": 0.1, "initial-state_shift_in_r²SCAN_eV": 0.41, "of_which_the_change_from_the_perfect_film_eV": 0.49, "shift_with_the_hole_eV": {"r²SCAN": -0.49, "LAK": -0.54, "HSE06": -0.59}}, {"line": "In 3d of atom 31", "is": "a metal with a share of the trapped electrons", "neighbours": "O at 2.09, 2.11, 2.16 and 2.19 Å; nearest metal Zn at 2.98 Å", "from_the_defect_Å": 2.12, "in_the_perfect_film": "O at 2.08, 2.10, 2.11, 2.17 and 2.18 Å; nearest metal Zn at 3.04 Å", "moved_from_there_Å": 0.15, "s_electrons_gained_in_r²SCAN": 0.07, "initial-state_shift_in_r²SCAN_eV": 0.47, "of_which_the_change_from_the_perfect_film_eV": 0.27, "shift_with_the_hole_eV": {"r²SCAN": -0.35, "LAK": -0.42, "HSE06": -0.43}}], "other_atoms_within_4_Å": {"columns": "the atom (and its neighbours), its distance from the defect in Å, its initial-state shift in r²SCAN, and the change in that from the perfect film, in eV", "rows": ["Zn 63 (4 O, was 5 O) 2.09 0.72 0.42", "In 16 (5 O, was 6 O) 2.40 0.38 0.32", "O 167 (In2Zn2) 2.67 0.85 0.36", "O 118 (In3) 2.72 0.02 0.38", "O 133 (In2Zn2) 2.82 0.04 0.43", "O 75 (In4) 2.92 0.43 0.11", "O 124 (In4) 3.15 0.17 0.22", "O 96 (In4) 3.15 -0.17 0.06", "O 170 (In2Zn, was In3Zn) 3.49 -0.02 -0.12", "O 164 (In4) 3.57 0.57 0.07", "In 30 (7 O) 3.78 0.25 0.00", "Zn 67 (4 O) 3.84 0.36 0.12", "In 49 (5 O) 3.89 0.06 0.04", "In 46 (5 O) 3.96 -0.26 0.12"]}, "initial-state_shifts_in_r²SCAN_of_the_cell's_101_O": {"mean_change_from_the_perfect_film_of_the_9_within_4_Å_eV": 0.22, "greatest_eV": {"here": 0.85, "at_the_same_sites_in_the_perfect_film": 0.65}, "number_over_+0.8_eV": {"here": 1, "at_the_same_sites_in_the_perfect_film": 0}}, "mean_seconds_for_one_hole_on_16_vCPUs,_with_the_last_two_starting_from_r²SCAN's_orbitals": {"the start in PBEsol": 228, "r²SCAN": 339, "LAK": 476, "HSE06": 2284}, "run_times": ["r²SCAN ground state, with core levels and field gradients, in VASP, 2 runs (173 to 174 atoms): 617 to 717 s each on 16 vCPUs (AMD EPYC, Intel Xeon).", "single points with a core hole in r²SCAN, then LAK, then HSE06, in VASP, 3 runs (173 atoms): 2,595 to 4,539 s each on 16 vCPUs (AMD EPYC, Intel Xeon).", "LAK ground state, with core levels and field gradients, in VASP (173 atoms): 1,026 s on 16 vCPUs (AMD EPYC).", "HSE06 ground state, with core levels and field gradients, in VASP (173 atoms): 3,320 s on 16 vCPUs (AMD EPYC)."]}